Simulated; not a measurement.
{"formula": "Be3Mn4Si3O12S", "space_group": "P-43n", "property": "formation and cohesive energy", "units": {"formation energy": "eV per atom", "cohesive energy": "eV per atom"}, "notes": ["These energies are for 0 K, without zero-point motion, and without spin–orbit coupling unless their method names it.", "The starting structure is a calculated one from the Materials Project, with 46 atoms in the primitive cell.", "The ground states with a U are in r²SCAN+U (U = 1.7 eV on Mn) and PBE+U (U = 3.9 eV on Mn).", "Each ground state has the lowest of a few collinear magnetic orders, which needn't be the real crystal's.", "A method without structure_from relaxed the crystal itself. Its time sums all of its runs on this crystal, with any search of magnetic orders. A method with structure_from starts from that ground state, whose runs its time leaves out, and so does one with relaxed_again_from, which then relaxes the crystal by its own method. Runs on elements and free atoms, which many crystals share, are mostly left out too. Machines differ, so like runs' times can differ severalfold. K-points are counted before symmetry."], "caution": "Some of these results are doubtful; see the notes after them.", "calculated": {"the local density approximation": [{"method": "LDA", "program": "our DFT code", "notes": ["Its PAW files were made for PBE, and in tests two programs' LDA formation energies typically differed by 0.01 eV per atom, and by 0.02 in oxides."], "values": {"formation energy": -2.393}, "magnetic_order": "antiferromagnetic", "vCPU_hours": 4.1, "longest_run": "Our DFT code, LDA single point with band energies (46 atoms, 5×5×5 k-mesh, bands at 71 k-points, spin-polarised): 4.7 min on 16 vCPUs (Intel Xeon)"}], "GGAs": [{"method": "BLYP", "program": "our DFT code", "values": {"formation energy": -2.4}, "magnetic_order": "antiferromagnetic", "vCPU_hours": 3.7, "longest_run": "Our DFT code, BLYP single point with band energies (46 atoms, 5×5×5 k-mesh, bands at 71 k-points, spin-polarised): 2.7 min on 16 vCPUs (Intel Xeon)"}, {"method": "PBE", "program": "our DFT code", "values": {"formation energy": -2.24}, "magnetic_order": "antiferromagnetic", "vCPU_hours": 4.2, "longest_run": "Our DFT code, PBE single point with band energies (46 atoms, 5×5×5 k-mesh, bands at 71 k-points, spin-polarised): 3.1 min on 16 vCPUs (Intel Xeon)"}, {"method": "PBEsol", "program": "our DFT code", "values": {"formation energy": -2.243}, "magnetic_order": "antiferromagnetic", "vCPU_hours": 4.7, "longest_run": "Our DFT code, PBEsol single point with band energies (46 atoms, 5×5×5 k-mesh, bands at 39 k-points, spin-polarised): 4.3 min on 16 vCPUs (Intel Xeon)"}, {"method": "revPBE", "program": "our DFT code", "values": {"formation energy": -2.154}, "magnetic_order": "antiferromagnetic", "vCPU_hours": 3.8, "longest_run": "Our DFT code, revPBE single point with band energies (46 atoms, 5×5×5 k-mesh, bands at 71 k-points, spin-polarised): 1.9 min on 16 vCPUs (AMD EPYC)"}, {"method": "RPBE", "program": "our DFT code", "values": {"formation energy": -2.158}, "magnetic_order": "antiferromagnetic", "vCPU_hours": 3.8, "longest_run": "Our DFT code, RPBE single point with band energies (46 atoms, 5×5×5 k-mesh, bands at 71 k-points, spin-polarised): 2.8 min on 16 vCPUs (Intel Xeon)"}], "GGAs with dispersion forces": [{"method": "BEEF-vdW", "program": "VASP 6.6.1", "values": {"formation energy": -2.334}, "magnetic_order": "antiferromagnetic"}, {"method": "optB86b-vdW", "program": "VASP 6.6.1", "values": {"formation energy": -2.361}, "magnetic_order": "antiferromagnetic"}, {"method": "optB88-vdW", "program": "VASP 6.6.1", "values": {"formation energy": -2.452}, "magnetic_order": "antiferromagnetic"}, {"method": "PBE+D3", "program": "our DFT code", "caution": "Some of these results are doubtful; see the notes after them.", "values": {"formation energy": -2.284}, "magnetic_order": "antiferromagnetic", "vCPU_hours": 4.3, "longest_run": "Our DFT code, PBE+D3 single point with band energies (46 atoms, 5×5×5 k-mesh, bands at 71 k-points, spin-polarised): 2.4 min on 16 vCPUs (AMD EPYC)"}, {"method": "rev-vdW-DF2", "program": "VASP 6.6.1", "values": {"formation energy": -2.356}, "magnetic_order": "antiferromagnetic"}, {"method": "revPBE+D3", "program": "our DFT code", "caution": "Some of these results are doubtful; see the notes after them.", "values": {"formation energy": -2.228}, "magnetic_order": "antiferromagnetic", "vCPU_hours": 4.2, "longest_run": "Our DFT code, revPBE+D3 single point with band energies (46 atoms, 5×5×5 k-mesh, bands at 71 k-points, spin-polarised): 3.1 min on 16 vCPUs (Intel Xeon)"}, {"method": "rVV10", "program": "VASP 6.6.1", "values": {"formation energy": -2.356}, "magnetic_order": "antiferromagnetic"}, {"method": "vdW-DF-cx", "program": "VASP 6.6.1", "values": {"formation energy": -2.302}, "magnetic_order": "antiferromagnetic", "notes_on_the_results": {"notes": ["Its formation energy is from hcp Be (space group P6_3/mmc), antiferromagnetic fcc Mn (space group Fm-3m, not its usual form), Si (space group Fd-3m), O₂ molecules and orthorhombic S₈ (space group Fddd)."]}}, {"method": "vdW-DF2", "program": "VASP 6.6.1", "values": {"formation energy": -2.525}, "magnetic_order": "antiferromagnetic"}, {"method": "vdW-DF3-opt2", "program": "VASP 6.6.1", "values": {"formation energy": -2.376}, "magnetic_order": "antiferromagnetic", "notes_on_the_results": {"notes": ["Its formation energy is from hcp Be (space group P6_3/mmc), antiferromagnetic fcc Mn (space group Fm-3m, not its usual form), Si (space group Fd-3m), O₂ molecules and orthorhombic S₈ (space group Fddd)."]}}], "meta-GGAs": [{"method": "LAK", "program": "VASP 6.6.1", "values": {"formation energy": -2.655}, "magnetic_order": "antiferromagnetic"}, {"method": "MS2", "program": "VASP 6.6.1", "values": {"formation energy": -2.368}, "magnetic_order": "antiferromagnetic", "notes_on_the_results": {"notes": ["Its formation energy is from hcp Be (space group P6_3/mmc), antiferromagnetic distorted δ-Mn (space group I4/mmm, not its usual form), Si (space group Fd-3m), O₂ molecules and orthorhombic S₈ (space group Fddd)."]}}, {"method": "revTPSS", "program": "VASP 6.6.1", "notes": ["In our tests this functional took one or more elements, which it isn't run on, to energies that seem too low by over 0.1 eV per atom. A compound could do the same."], "values": {"formation energy": -2.265}, "magnetic_order": "antiferromagnetic"}, {"method": "r²SCAN", "program": "our DFT code", "values": {"formation energy": -2.605, "cohesive energy": 5.88}, "magnetic_order": "antiferromagnetic", "vCPU_hours": 4.8, "longest_run": "Our DFT code, r²SCAN single point with band energies (46 atoms, 5×5×5 k-mesh, bands at 71 k-points, spin-polarised): 3.2 min on 16 vCPUs (Intel Xeon)", "notes_on_the_results": {"notes": ["Its formation energy is from hcp Be (space group P6_3/mmc), antiferromagnetic δ-Mn (space group Im-3m, lower in r²SCAN than its usual form), Si (space group Fd-3m), O₂ molecules and orthorhombic S₈ (space group Fddd)."]}}, {"method": "r²SCAN", "program": "VASP 6.6.1", "values": {"formation energy": -2.606, "cohesive energy": 5.86}, "magnetic_order": "antiferromagnetic", "notes_on_the_results": {"notes": ["Its formation energy is from hcp Be (space group P6_3/mmc), antiferromagnetic δ-Mn (space group Im-3m, lower in r²SCAN than its usual form), Si (space group Fd-3m), O₂ molecules and orthorhombic S₈ (space group Fddd)."]}}, {"method": "r²SCAN+D3", "program": "our DFT code", "caution": "Some of these results are doubtful; see the notes after them.", "values": {"formation energy": -2.631}, "magnetic_order": "antiferromagnetic", "vCPU_hours": 4.7, "longest_run": "Our DFT code, r²SCAN+D3 single point with band energies (46 atoms, 5×5×5 k-mesh, bands at 71 k-points, spin-polarised): 4.0 min on 16 vCPUs (AMD EPYC)"}, {"method": "r²SCAN+D4", "program": "our DFT code", "values": {"formation energy": -2.646}, "magnetic_order": "antiferromagnetic", "vCPU_hours": 4.1, "longest_run": "Our DFT code, r²SCAN+D4 single point with band energies (46 atoms, 5×5×5 k-mesh, bands at 71 k-points, spin-polarised): 2.4 min on 16 vCPUs (Intel Xeon)"}, {"method": "r²SCAN+rVV10", "program": "our DFT code", "values": {"formation energy": -2.63, "cohesive energy": 5.99}, "magnetic_order": "antiferromagnetic", "vCPU_hours": 4.7, "longest_run": "Our DFT code, r²SCAN+rVV10 single point with band energies (46 atoms, 5×5×5 k-mesh, bands at 26 k-points, spin-polarised): 2.0 min on 16 vCPUs (Intel Xeon)", "notes_on_the_results": {"notes": ["Its formation energy is from hcp Be (space group P6_3/mmc), antiferromagnetic δ-Mn (space group Im-3m, lower in r²SCAN+rVV10 than its usual form), Si (space group Fd-3m), O₂ molecules and orthorhombic S₈ (space group Fddd)."]}}, {"method": "SCAN", "program": "VASP 6.6.1", "values": {"formation energy": -2.604}, "magnetic_order": "antiferromagnetic"}], "functionals with a Hubbard U": [{"method": "PBE+U", "program": "our DFT code", "is_fitted_to_such_measurements": true, "notes": ["The reference energies of O₂, F₂, Cl₂ and each metal with a U, and most values of U, were fitted to measured formation enthalpies, which may have included this crystal's."], "values": {"formation energy": -2.691}, "magnetic_order": "antiferromagnetic", "vCPU_hours": 4.5, "longest_run": "Our DFT code, PBE+U single point with band energies (46 atoms, 5×5×5 k-mesh, bands at 71 k-points, spin-polarised): 2.7 min on 16 vCPUs (Intel Xeon)"}, {"method": "r²SCAN+U", "program": "our DFT code", "is_fitted_to_such_measurements": true, "notes": ["The reference energies of O₂, F₂, Cl₂ and each metal with a U, and most values of U, were fitted to measured formation enthalpies, which may have included this crystal's."], "values": {"formation energy": -2.695}, "magnetic_order": "antiferromagnetic", "vCPU_hours": 4.7, "longest_run": "Our DFT code, r²SCAN+U single point (46 atoms, 5×5×5 k-mesh, spin-polarised): 2.9 min on 16 vCPUs (Intel Xeon)"}], "hybrid functionals": [{"method": "B3LYP", "program": "our DFT code", "values": {"formation energy": -2.716}, "magnetic_order": "antiferromagnetic", "vCPU_hours": 11, "longest_run": "Our DFT code, B3LYP single point (46 atoms, 2×2×2 k-mesh, spin-polarised): 11 min on 16 vCPUs (Intel Xeon)"}, {"method": "HSE06", "program": "our DFT code", "values": {"formation energy": -2.566}, "magnetic_order": "antiferromagnetic", "vCPU_hours": 9.7, "longest_run": "Our DFT code, HSE06 single point (46 atoms, 2×2×2 k-mesh, spin-polarised): 4.5 min on 16 vCPUs (AMD EPYC)"}, {"method": "HSEsol", "program": "our DFT code", "values": {"formation energy": -2.622}, "magnetic_order": "antiferromagnetic", "vCPU_hours": 19, "longest_run": "Our DFT code, HSEsol relaxation (46 atoms, 2×2×2 k-mesh, spin-polarised, 4 steps): 19 min on 16 vCPUs (Intel Xeon)"}, {"method": "PBE0", "program": "our DFT code", "values": {"formation energy": -2.574}, "magnetic_order": "antiferromagnetic", "vCPU_hours": 9.7, "longest_run": "Our DFT code, PBE0 single point (46 atoms, 2×2×2 k-mesh, spin-polarised): 7.2 min on 16 vCPUs (AMD EPYC)"}, {"method": "r²SCAN0", "program": "our DFT code", "values": {"formation energy": -2.751}, "magnetic_order": "antiferromagnetic", "vCPU_hours": 9.2, "longest_run": "Our DFT code, r²SCAN0 single point (46 atoms, 2×2×2 k-mesh, spin-polarised): 6.0 min on 16 vCPUs (Intel Xeon)"}, {"method": "r²SCANh", "program": "our DFT code", "values": {"formation energy": -2.676}, "magnetic_order": "antiferromagnetic", "vCPU_hours": 9.8, "longest_run": "Our DFT code, r²SCANh single point (46 atoms, 2×2×2 k-mesh, spin-polarised): 8.7 min on 16 vCPUs (Intel Xeon)"}]}, "without_a_value": [{"methods": ["AM05 in VASP"], "why": "It ran, and gave no value of this that we count. Its report says: Elemental O couldn't be calculated in AM05, so there is no formation energy."}, {"methods": ["OFR2 in VASP"], "why": "Our set-up doesn't run it."}], "notes_on_the_results": {"notes_on_several_methods": [{"methods": ["BLYP", "PBE", "PBEsol", "revPBE", "RPBE", "BEEF-vdW"], "note": "Its formation energy is from hcp Be (space group P6_3/mmc), α-Mn (space group I-43m, taken as ferrimagnetic, unlike the real metal), Si (space group Fd-3m), O₂ molecules and orthorhombic S₈ (space group Fddd)."}, {"methods": ["optB86b-vdW", "optB88-vdW", "PBE+D3", "rev-vdW-DF2", "revPBE+D3", "rVV10", "vdW-DF2", "revTPSS"], "note": "Its formation energy is from hcp Be (space group P6_3/mmc), antiferromagnetic γ-Mn (space group I4/mmm, not its usual form), Si (space group Fd-3m), O₂ molecules and orthorhombic S₈ (space group Fddd)."}, {"methods": ["PBE+D3", "revPBE+D3", "r²SCAN+D3", "HSE06+D3"], "note": "D3's coefficients change steeply with this crystal's size, which may have given it a false cell, energy, modulus or magnetic order."}, {"methods": ["LAK", "r²SCAN+D3", "r²SCAN+D4", "SCAN", "B3LYP", "HSE06", "HSEsol", "PBE0", "r²SCAN0", "r²SCANh"], "note": "Its formation energy is from hcp Be (space group P6_3/mmc), antiferromagnetic δ-Mn (space group Im-3m, not its usual form), Si (space group Fd-3m), O₂ molecules and orthorhombic S₈ (space group Fddd)."}]}}